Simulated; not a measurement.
{"formula": "IrPd2Al3", "space_group": "P4/mmm", "property": "electric field gradients and quadrupole couplings", "method": {"name": "r²SCAN", "program": "our DFT code", "known_error": "These runs use's own PAW data, which differ from the ground state's."}, "notes": ["The gradients are for atoms at rest. Vzz is the tensor's principal value of largest size. A coupling is the size of eQVzz/h, for the isotope's tabulated quadrupole moment Q (Stone, IAEA, INDC(NDS)-0833, 2021). A site's number counts its element's sites in the structure's order.", "Spin–orbit coupling is left out, which can move the gradients at and beside Ir. In our tests it moved some heavy elements' by next to nothing, and Bi's in Bi₂Se₃ by over half."], "caution": "Some of these results are doubtful; see the notes after them.", "structure": {"cell": {"a": 2.968, "c": 9.493}, "sites": [["Ir", "1a", 0, 0, 0], ["Pd", "2g", 0, 0, 0.3296], ["Al", "1d", 0.5, 0.5, 0.5], ["Al", "2h", 0.5, 0.5, 0.1618]], "relaxed_in": "r²SCAN", "starting_structure": "a calculated one from the Alexandria database"}, "values": {"sites": {"Ir": {"Vzz_1e21_V_per_m2": 3.24, "asymmetry": 0.0, "Vzz_axis": "along c", "isotope": "191Ir", "quadrupole_coupling_size_MHz": 64.0, "highest_NQR_line_MHz": 32.0}, "Pd": {"Vzz_1e21_V_per_m2": 2.07, "asymmetry": 0.0, "isotope": "105Pd", "quadrupole_coupling_size_MHz": 33.0, "highest_NQR_line_MHz": 9.89}, "Al1": {"Vzz_1e21_V_per_m2": -0.34, "asymmetry": 0.0, "isotope": "27Al", "quadrupole_coupling_size_MHz": 1.2, "highest_NQR_line_MHz": 0.36}, "Al2": {"Vzz_1e21_V_per_m2": 0.01}}}, "ground_state": {"method": "r²SCAN", "program": "our DFT code", "energy_above_hull_meV_per_atom": 29, "magnetic_order": "none"}, "notes_on_the_results": {"notes": ["By Löwdin's projections in our DFT code, Ir's d orbitals hold 8.20 electrons, and dxy + dx²−y² − (dxz + dyz)/2 − dz² is −0.12, with z along the axis of Vzz. These counts move charge from anions to cations, so they compare only between sites with like neighbours, and to about 0.03 electron. A positive imbalance makes Vzz more positive, but uneven p orbitals, which aren't counted, often outweigh it.", "The gradient at Pd is what is left of large parts that cancel. In our repeats of gradients over 0.3 × 10²¹ V/m² that passed our other checks, our DFT code's and VASP's sizes differed by over a quarter at 3 of 36 sites of Pd.", "The gradient at Ir is less sure than the known error says.", "At Pd, Al1 and Al2, a coarser mesh of k-points may change the gradient by up to a quarter, or by 0.04 × 10²¹ V/m² where it is small.", "At Al2 the asymmetry comes out as 0.00, and 27Al's coupling and highest NQR line as 0.025 and 0.007 MHz. Only Vzz is given as a value, and it shows only that the gradient is near zero, since in a metal so small a one may be mostly the k-mesh's noise."]}, "run_times": {"this_property": ["Our DFT code, r²SCAN single point with electric field gradients (6 atoms, 4,704 k-points): 41 s on 4 vCPUs (Intel Xeon).", "Our DFT code, r²SCAN single point with electric field gradients on a coarser k-mesh as a check (6 atoms, 2,250 k-points): 32 s on 4 vCPUs (Intel Xeon).", "Our DFT code, r²SCAN single point (6 atoms, 1,152 k-points): 7 s on 4 vCPUs (AMD EPYC).", "Together these used 5.3 vCPU-minutes."]}}